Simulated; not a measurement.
{"formula": "CsKRuO4", "space_group": "P2_1/m", "property": "band gap", "method": {"name": "HSE06, without phonons or spin–orbit coupling", "program": "dft", "known_error": "In our one test on a magnet of a 4d or 5d metal HSE06's gap was about 2 eV wider than the measured one, and in 44 magnetic insulators of 3d metals it missed by 0.7 eV on average."}, "notes": ["Whether the gap is direct is judged in the zone of the magnetic cell, which is twice as large as the crystal's primitive cell and folds its bands.", "Excitations within a partly filled d shell can absorb light far below this gap.", "An atomic sphere holds only a third to three quarters of a 4d or 5d ion's spin.", "The remaining notes are on the crystal's structure and ground state.", "r²SCAN can choose the wrong magnetic order, or give one to a crystal that really has none."], "caution": "The crystal's structure or ground state is in some doubt; see the notes after the results.", "values": {"band_gap_eV": 2.69, "gap_type": "indirect, but nearly direct", "least_direct_gap_eV": 2.7, "sizes_of_the_largest_moments_within_atomic_spheres_μB": {"Ru": 0.83, "O": 0.18}}, "structure": {"cell": {"a": 5.563, "b": 6.208, "c": 8.394, "beta": 104.15}, "sites": [["Cs", "2e", 0.1654, 0.25, 0.1216], ["K", "2e", 0.7886, 0.25, 0.4718], ["Ru", "2e", 0.4032, 0.25, 0.7324], ["O", "2e", 0.3009, 0.25, 0.5116], ["O", "2e", 0.7309, 0.25, 0.7816], ["O", "4f", 0.285, 0.0121, 0.7996]], "relaxed_in": "r²SCAN", "starting_structure": "a calculated one from the Alexandria database"}, "ground_state": {"method": "r²SCAN", "program": "dft", "energy_above_hull_meV_per_atom": 27, "band_gap_eV": 1.36, "magnetic_order": "antiferromagnetic"}, "notes_on_the_results": {"notes": ["The remaining notes are on the crystal's structure and ground state.", "The ground state leaves out spin–orbit coupling, which is strong on Ru, and can change or remove the moments, and with them the order and any gap."]}, "run_times": {"this_property": ["HSE06 single point with band energies (28 atoms, 18 k-points, bands at 7 k-points, spin-polarised): 33 s on 32 vCPUs (AMD EPYC)."]}}